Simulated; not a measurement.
{"formula": "CdSnP2", "space_group": "I-42d", "property": "lattice thermal conductivity", "of": {"temperature_K": 600}, "method": {"name": "the phonons' Boltzmann equation with three-phonon, four-phonon and isotope scattering, and wave-like tunnelling between branches, on forces from r²SCAN+rVV10", "program": "The DFT code, phono3py 4.13 and FourPhonon 1.3, with our own scripts for the force constants", "known_error": "In our test of r²SCAN near 300 K on 44 crystals that are bonded in three dimensions, it lay typically 13% above single crystals' measured values and 50% above polycrystals', and one in ten was off by a factor of 2."}, "notes": ["The crystal is taken as perfectly ordered, and any mixing of its elements on one kind of site, as in a solid solution, would usually lower the conductivity, and greatly if their masses differ widely.", "The conductivity is a mean over directions, for the perfect lattice as it is at 0 K, whether or not that survives to this temperature.", "The force constants were fitted to the forces in 140 randomly displaced supercells, with Born charges found by perturbation theory with r²SCAN.", "The strongest bonds set the cubic forces' share, which says little of a loosely held atom.", "The carriers' medians are weighted by the heat that each mode carries, and that of the free path needn't be the product of the other two. These medians follow whichever modes still carry the heat, so more scattering can raise them.", "Branches are counted from the lowest at each wavevector.", "The phonons' mesh has 1,210 wavevectors, and a listed mode's share of the heat is that of all its equivalent wavevectors together. The modes nearest Γ also stand for the longer waves that the mesh misses, so their shares, and those of the lowest frequencies, depend on the mesh. The four-phonon rates are sampled at random, so the lifetime and share of a mode that is scattered mostly that way can be far off.", "Tunnelling between branches is in the conductivity, and is left out of the shares of the heat and of the medians. Tunnelling isn't calculated again for any figure in grains, with one isotope or without four-phonon scattering.", "The grains' walls are taken to scatter every phonon.", "Wavevectors q are in the reciprocal axes of the conventional cell.", "The values leave out spin–orbit coupling."], "caution": "The crystal's structure or ground state is in some doubt; see the notes after the results.", "structure": {"cell": {"a": 5.911, "c": 11.551}, "sites": [["Cd", "4a", 0, 0, 0], ["Sn", "4b", 0, 0, 0.5], ["P", "8d", 0.2571, 0.25, 0.125]], "relaxed_in": "r²SCAN+rVV10", "starting_structure": "a calculated one from the Materials Project"}, "values": {"conductivity_W_per_m_K": 7.0, "conductivity_by_axis_W_per_m_K": {"a": 7.0, "b": 7.0, "c": 7.1}, "isotopically_pure_conductivity_W_per_m_K": 7.1, "conductivity_in_100_nm_grains_W_per_m_K": 3.3, "lattice_thermal_diffusivity_mm2_per_s": 4.4, "isochoric_heat_capacity_MJ_per_m3_K": 1.6, "heat_carriers": {"median_free_path_nm": 120, "median_speed_km_per_s": 2.4, "median_lifetime_ps": 53, "percent_of_heat_capacity_that_carries_half_the_heat": 0.67}, "frequency_below_which_heat_is_carried_cm-1": {"50%": 37, "90%": 94}, "percent_of_heat_by_frequency_cm-1": {"0 to 20": 15, "20 to 40": 43, "40 to 60": 20, "60 to 80": 7, "80 to 100": 6, "100 to 120": 5, "over 120": 4}, "percent_of_heat_by_branch": {"1": 28, "2": 29, "3": 21, "4": 2, "5": 2, "6": 2, "7 to 24": 16}, "modes_that_carry_the_most_heat": [{"branch": 3, "at": "q = (1/11, 0, 0)", "equivalent_wavevectors": 4, "frequency_cm-1": 23, "speed_km_per_s": 4.4, "lifetime_ps": 160, "percent_of_heat": 5.2}, {"branch": 3, "at": "q = (1/11, 0, 1/5)", "equivalent_wavevectors": 8, "frequency_cm-1": 37, "speed_km_per_s": 4.6, "lifetime_ps": 59, "percent_of_heat": 4.0}, {"branch": 2, "at": "q = (1/11, 0, 0)", "equivalent_wavevectors": 4, "frequency_cm-1": 15, "speed_km_per_s": 2.7, "lifetime_ps": 290, "percent_of_heat": 3.8}, {"branch": 3, "at": "q = (1/11, 1/11, 0)", "equivalent_wavevectors": 4, "frequency_cm-1": 34, "speed_km_per_s": 4.6, "lifetime_ps": 100, "percent_of_heat": 3.2}, {"branch": 3, "at": "q = (0, 0, 1/5)", "equivalent_wavevectors": 2, "frequency_cm-1": 25, "speed_km_per_s": 4.3, "lifetime_ps": 160, "percent_of_heat": 3.0}, {"branch": 2, "at": "q = (1/11, 0, 1/5)", "equivalent_wavevectors": 8, "frequency_cm-1": 23, "speed_km_per_s": 2.8, "lifetime_ps": 110, "percent_of_heat": 2.7}, {"branch": 1, "at": "q = (1/11, 0, 0)", "equivalent_wavevectors": 4, "frequency_cm-1": 14, "speed_km_per_s": 2.7, "lifetime_ps": 220, "percent_of_heat": 2.6}, {"branch": 1, "at": "q = (1/11, 0, 1/5)", "equivalent_wavevectors": 8, "frequency_cm-1": 15, "speed_km_per_s": 1.9, "lifetime_ps": 220, "percent_of_heat": 2.6}], "heat_capacity_weighted_anharmonic_linewidth_percent_of_frequency": 1.3, "cubic_forces_at_classical_thermal_displacements_percent_of_harmonic": 25, "four_phonon_percent_of_heat_carrying_phonons_scattering": 29, "tunnelling_percent_of_conductivity": 2}, "ground_state": {"method": "r²SCAN+rVV10", "program": "dft", "energy_above_hull_meV_per_atom": 0, "magnetic_order": "none"}, "notes_on_the_results": {"notes": ["The conductivity would be 51% higher without four-phonon scattering, and 1% lower in the relaxation-time approximation.", "Our own correction for the longest sound waves, which phono3py's mesh samples poorly, gives 14% of the conductivity.", "A separate calculation of its harmonic spectrum, by frozen waves, found no imaginary mode at its own wavevectors.", "The remaining notes are on the crystal's structure and ground state.", "At its size, the gap in r²SCAN+rVV10 is typically 20 to 40% too narrow, by our tests, and can be under half the real one."]}, "run_times": {"this_property": ["Drawing of randomly displaced supercells: 1 s on 4 vCPUs (AMD EPYC).", "r²SCAN+rVV10 single point, 116 runs: from 10 s (24 atoms, 18 k-points) to 68 s (40 atoms, 12 k-points) on 16 vCPUs, summing to 48 min.", "r²SCAN+rVV10 single point, 28 runs (24 atoms): from 29 s (9 k-points) to 47 s (12 k-points) on 4 vCPUs, summing to 19 min.", "r²SCAN DFPT permittivity and Born charges with their ground state, 2 runs (8 atoms): 2.6 min (147 k-points, 256-point k-mesh for the field's response in a reduced basis) and 11 min (432 k-points, 1,512-point k-mesh for the field's response in a reduced basis) on 16 vCPUs (Intel Xeon).", "phono3py and FourPhonon, phonon Boltzmann transport with three-phonon scattering and randomly sampled four-phonon processes, after a fit of force constants to given forces (8 atoms, 1,210 three-phonon q-points): 2.7 min on 16 vCPUs (Intel Xeon).", "Together these used 18 vCPU-hours."]}}